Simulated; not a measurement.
{"formula": "Ti2Si", "space_group": "P6_3/mmc", "property": "magnetic moments under pressure", "method": {"name": "r²SCAN, from cells of slightly less and more volume with the shape and atoms relaxed, at 0 K", "program": "dft", "known_error": "In our tests of r²SCAN on three strongly magnetic metals, the net moment's fall with pressure was within 12% of the measured one in two of them, but three times too small in YFe₂, and in 29 crystals whose d ln m/d ln V was 1 or more, another meta-GGA found no magnetic order in half, and typically differed by a factor of two in the rest."}, "caution": "The crystal's structure or ground state is in some doubt; see the notes after the results.", "values": {"log_moment_slope_with_log_volume": 7.26, "hydrostatic_bulk_modulus_GPa": 147}, "structure": {"cell": {"a": 4.424, "c": 5.297}, "sites": [["Ti", "2a", 0, 0, 0], ["Ti", "2c", "1/3", "2/3", 0.25], ["Si", "2d", "1/3", "2/3", 0.75]], "relaxed_in": "r²SCAN", "starting_structure": "a calculated one from the Alexandria database"}, "ground_state": {"method": "r²SCAN", "program": "dft", "energy_above_hull_meV_per_atom": 57, "magnetic_order": "antiferromagnetic", "kind_of_order_is_decided_in_this_method": false}, "notes_on_the_results": {"notes": ["With 2% less and more volume (steps of 0.02 in ln V), and the shape and atoms relaxed, in the same magnetic order, the pressure changes by +3.07 and −2.82 GPa, which is a bulk modulus of 147 GPa. Each 1% of volume changes a by 0.32% and c by 0.36%.", "The integral of the spin density's size, which is 0.19 μB per atom, changes by −14.16% when squeezed and by +14.87% when stretched, so d ln m/d ln V is 7.26.", "The remaining notes are on the crystal's structure and ground state.", "The crystal lies 57 meV per atom above another structure of this formula, one built by analogy with a form of Hf₂Si, in space group I4/mcm.", "The magnetic order is undecided, since the lowest states are too close to rank with confidence. Only some starts reach its moments, and DFT often gives such a metal moments that the real one lacks, so this one's may not be real."]}, "run_times": {"this_property": ["r²SCAN relaxation in a fixed cell, 5 runs (12 atoms, 605 k-points, spin-polarised): from 12 s (1 step) to 54 s (3 steps) on 16 vCPUs, summing to 2.4 min."]}}